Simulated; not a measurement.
{"formula": "HgAu2O4", "space_group": "I4_1/a", "property": "relaxed structure and formation energy", "method": {"name": "r²SCAN", "program": "our DFT code", "known_error": "On oxides and halides in our tests, it missed measured formation enthalpies by 0.07 eV per atom and volumes by 1% on average. Its competing phases and elements may have used any of our builds. Put on one zero, their energies agreed within 0.13 meV per atom in nine of ten, but about one magnetic run in fifty ended in another state."}, "notes": ["A learned potential took the relaxation's first steps, and DFT finished it. No distortion of lower symmetry was looked for, except any that an order of spins or orbitals brings, so the crystal may be unstable against one.", "The values with spin–orbit coupling rest on a further run, with no atom moved. All the others leave it out. In our tests on six compounds, our DFT code and VASP differed by 0.01 eV per atom on average in the coupling's effect on the formation energy.", "The hull is built from a list of measured and predicted phases of these elements, in the same method. Most of those were relaxed by a learned potential and then loosely by DFT, which in a few left the potential's cell as it was.", "In our tests the cohesive energies of 22 transition metals missed by 0.4 eV per atom on average, and a compound carries its elements' errors in proportion.", "The formation energy is relative to solid Hg, fcc Au and O₂ molecules.", "Our list of phases has no other structure of this formula, so none was compared."], "caution": "Some of these results are doubtful; see the notes after them.", "structure": {"origin_choice": 2, "cell": {"a": 6.021, "c": 10.221}, "sites": [["Hg", "4a", 0, 0.25, 0.125], ["Au", "8d", 0, 0, 0.5], ["O", "16f", 0.1642, 0.0404, 0.3312]], "relaxed_in": "r²SCAN", "before_relaxation": {"source": "a guess, made by putting other elements into another crystal's structure, and relaxing or resizing it with learned potentials", "space_group": "I4_1/a", "origin_choice": 2, "cell": {"a": 6.002, "c": 10.343}, "sites": [["Hg", "4a", 0, 0.25, 0.125], ["Au", "8d", 0, 0, 0.5], ["O", "16f", 0.1647, 0.0397, 0.3327]]}}, "values": {"formation_energy_eV_per_atom": -0.292, "energy_above_hull_meV_per_atom": 0, "cohesive_energy_eV_per_atom": 2.96, "band_gap_eV": 1.05, "gap_is_direct": true, "least_direct_gap_eV": 1.05, "density_g_per_cm3": 11.8, "volume_Å3_per_atom": 13.23, "magnetic_order": "none", "formation_energy_with_spin_orbit_eV_per_atom": -0.311, "band_gap_with_spin_orbit_eV": 1.03, "least_direct_gap_with_spin_orbit_eV": 1.03, "dimensions_of_bonding": 3, "is_polar": false, "nearest_neighbours_Å": {"Au–O": 2.0, "Hg–O": 2.43}, "neighbours": {"Hg": "8 O (4 at 2.43 and 4 at 2.65 Å)", "Au": "4 O at 2.00 Å and 2 Au at 3.01 Å [AuO₄ square, angles 84 to 96°]", "O": "2 Au at 2.00 Å (112° apart) and 2 Hg at 2.43 and 2.65 Å"}, "shortest_distances_of_other_pairs_Å": {"Hg–Au": 3.6, "Hg–Hg": 3.95}, "lowest_mixture_of_other_formulas": [{"formula": "Au2O3", "space_group": "Fdd2", "share_of_atoms": 0.714, "formation_energy_eV_per_atom": -0.144, "structure_is_from": "the Materials Project"}, {"formula": "HgO", "space_group": "Pnma", "share_of_atoms": 0.286, "formation_energy_eV_per_atom": -0.403, "structure_is_from": "the Materials Project"}], "energy_above_that_mixture_meV_per_atom": -74}, "notes_on_the_results": {"notes": ["Through its 8 O, Hg shares edges with 4 Hg and 4 Au, and corners with 8 Au. Through its 4 O, Au shares edges with 2 Hg, and corners with 4 Hg and 4 Au (Au–O–Au 112°).", "The relaxed crystal is itself among the listed phases, one built by analogy with a form of CaAu₂O₄.", "No moments survive from a start with parallel spins.", "The band gap is direct, at Γ.", "In our tests on compounds of Rh, Ir, Pd, Pt or Au with oxygen or a halogen, so narrow a gap in r²SCAN was typically 45 to 65% narrower than HSE06's, which may itself be too wide."]}, "run_times": {"relaxation_and_ground_state": ["The learned potential PET-MAD, first guess at the structure, which DFT may not use (14 atoms): 4 s on 4 vCPUs (AMD EPYC).", "Our DFT code, r²SCAN single point, 3 runs (14 atoms): from 7 s (32 k-points) to 20 s (4×4×4 k-mesh, spin-polarised) on 4 vCPUs (Intel Xeon), summing to 40 s.", "Our DFT code, r²SCAN relaxation (14 atoms, 4×4×4 k-mesh, 6 steps): 12 s on 4 vCPUs (Intel Xeon).", "Our DFT code, r²SCAN single point with band energies, 2 runs (14 atoms, 4×4×4 k-mesh): 7 s (bands at 3 k-points) and 23 s (bands at 62 k-points) on 4 vCPUs (Intel Xeon).", "Our DFT code, r²SCAN+SOC single point with band energies (14 atoms, 32 k-points, bands at 7 k-points): 8 s on 16 vCPUs (Intel Xeon).", "Together these used 7.9 vCPU-minutes."]}}